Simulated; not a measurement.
{"formula": "YScNi2Sb2", "space_group": "Pm", "property": "band gap", "method": {"name": "HSE06, without phonons or spin–orbit coupling, but for the values that name the coupling", "program": "dft", "known_error": "In our tests on eight compounds of Cr, Fe, Co or Ni without moments, HSE06's gap was always wider than the measured one, by 0.5 to 2.3 eV, about as much as it lay above plain r²SCAN's."}, "notes": ["The change that spin–orbit coupling makes to the gap is from HSE06 made self-consistent with it."], "caution": "The crystal's structure or ground state is in some doubt; see the notes after the results.", "values": {"band_gap_eV": 0.38, "gap_type": "direct", "valence_top_at": "Γ", "conduction_bottom_at": "Γ", "least_direct_gap_eV": 0.38, "band_gap_with_spin_orbit_eV": 0.34, "least_direct_gap_with_spin_orbit_eV": 0.34}, "structure": {"cell": {"a": 8.79, "b": 4.386, "c": 13.163, "beta": 109.38}, "sites": [["Y", "1a", 0, 0, 0], ["Y", "1a", 0.2495, 0, 0.5001], ["Y", "1a", 0.5016, 0, 0.002], ["Y", "1b", 0.125, 0.5, 0.7493], ["Sc", "1a", 0.7471, 0, 0.4981], ["Sc", "1b", 0.376, 0.5, 0.2518], ["Sc", "1b", 0.6249, 0.5, 0.7484], ["Sc", "1b", 0.8739, 0.5, 0.2503], ["Ni", "1a", 0.1882, 0, 0.8755], ["Ni", "1a", 0.4413, 0, 0.3727], ["Ni", "1a", 0.6859, 0, 0.8692], ["Ni", "1a", 0.9296, 0, 0.3724], ["Ni", "1b", 0.0656, 0.5, 0.1328], ["Ni", "1b", 0.3236, 0.5, 0.628], ["Ni", "1b", 0.567, 0.5, 0.1334], ["Ni", "1b", 0.8043, 0.5, 0.6202], ["Sb", "1a", 0.125, 0, 0.2515], ["Sb", "1a", 0.382, 0, 0.7503], ["Sb", "1a", 0.6264, 0, 0.2535], ["Sb", "1a", 0.8661, 0, 0.7445], ["Sb", "1b", 0.2527, 0.5, 0.0053], ["Sb", "1b", 0.5043, 0.5, 0.498], ["Sb", "1b", 0.7506, 0.5, 0.0002], ["Sb", "1b", 0.9899, 0.5, 0.4959]], "relaxed_in": "r²SCAN", "starting_structure": "a calculated one from the Open Quantum Materials Database"}, "ground_state": {"method": "r²SCAN", "program": "dft", "energy_above_hull_meV_per_atom": 14, "band_gap_eV": 0.36, "band_gap_with_spin_orbit_eV": 0.32, "magnetic_order": "none"}, "notes_on_the_results": {"notes": ["The coupling changes the ground state's gap by at most a third, and on average narrows its direct gaps by under a third of the least one, so the bands are taken not to be inverted by it.", "The remaining notes are on the crystal's structure and ground state.", "The ground state's band edges weren't searched for again with spin–orbit coupling, so its gap with that may be too wide."]}, "run_times": {"this_property": ["HSE06 single point with band energies, 2 runs (24 atoms, bands at 4 k-points): 52 s (30 k-points) and 68 s (36 k-points) on 32 vCPUs (AMD EPYC).", "HSE06 single point with band energies (24 atoms, 15 k-points, bands at 5 k-points): 54 s on 16 vCPUs (AMD EPYC).", "HSE06+SOC single point (24 atoms, 30 k-points): 7.5 min on 32 vCPUs (AMD EPYC).", "Together these used 5.3 vCPU-hours."]}}